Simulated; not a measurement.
{"material": "perovskite SrTiO₃, as a (110) film clamped to the lattice of SrNbO₃", "wanted": "its permittivity, soft modes and gap, as a capacitor's dielectric", "series": ["perovskite SrTiO₃, as a (hkl) film clamped to the lattice of SrNbO₃: the film's plane changes", "perovskite SrTiO₃, as a (110) film clamped to the lattice of an electrode: the electrode changes"], "method": "Plane-wave PAW DFT in VASP 6.6.1 (a patched build, r10), at 0 K and without spin, in a neutral periodic cell, Sr₄Ti₄O₁₂. It has a cutoff of 600 eV, mostly the GW potentials, a correction for Pulay stress, and 16 k-points, moved a quarter of a step off Γ. The learned potential PET-MAD searched for distortions from 34 shaken starts, in 2 orientations, and PBEsol relaxed its lowest 3 minima and went on from the lowest. Each functional relaxed the atoms and the lattice itself, and went on downhill wherever a vibration at Γ was unstable, alone or with a strain, whose stiffness was taken from the learned potential. So only distortions with this cell's period were tried. The film is a bulk cell with no surfaces, which can stretch and shear out of its plane. Its strain is counted from the stress-free cell's lattice in the same functional, made cubic at its own volume, and is positive in tension. The electrode gives only its lattice, which is relaxed in that functional without spin. The misfit is between the two crystals' lattices, each averaged to its ideal phase's symmetry. Force constants are by central differences: along all 57 directions in PBEsol, and along the soft and polar ones (12 in r²SCAN+rVV10 and 12 in the LDA) in the others, with PBEsol's between the rest. Optical permittivities and Born charges are by perturbation theory, which VASP doesn't have for meta-GGAs. So each permittivity that is labelled r²SCAN+rVV10 has that functional's structure and forces, but PBEsol's optical part and Born charges on that structure. For fields of 1 MV/cm, the atoms are relaxed at fixed strain under the field's forces on their zero-field Born charges, with the symmetry that the field leaves. Gaps are on a finer mesh through Γ. A hybrid's is for the r²SCAN+rVV10 structure, as PBEsol's gap there plus the hybrid's change from it on a coarse mesh. The dielectric-dependent hybrid is PBE0 with its share of exact exchange set to 1 over PBEsol's mean optical permittivity there.", "definitions": "Permittivities are relative and at fixed strain, for one domain with classical ions at 0 K, and have no part from moving walls, hopping defects or carriers. a, b and c are the conventional axes of the ideal perovskite structure, as this cell deforms them. Where it shears them, values along a, b and c are along the three perpendicular directions that lie nearest to them. A mean is a third of the trace. A numerical range is for every force constant being 0.1 eV/Å² stiffer or softer, and a permittivity is given as over a value where a direction that carries a dipole is too flat to resolve. The permittivity between two fields is the change in electric displacement over the change in field, each applied to the relaxed cell. An axis's soft mode is the lowest transverse vibration that gives at least a tenth of the ions' permittivity along it, or else the one that gives most. Where several give about a tenth, a slight change in the forces can change which that is. Even with no strain, a film's plane can split equal vibrations, and so their share. A negative frequency is an imaginary one. A polar distortion is one that allows a polarisation which the ions on their ideal sites wouldn't, and may be only a dopant's off-centring. Shifts are from the nearest ideal sites, less the anions' mean shift. Their polarisation has no part from the electrons, and includes that of the atoms that move around a dopant or vacancy, which isn't ferroelectricity. Space groups hold within 0.012 Å, and coordinations are Hoppe's effective ones. A cell's framework is the bonds of the cations on Ti's sites, up to 1.3 times each one's mean length. The cell counts as its phase while it keeps most of the ideal framework's bonds, gains few others, and keeps roughly its shape, so it may be tilted, distorted, or rebuilt around a dopant.", "known_errors": ["Against measurements, where the first method is judged by marks that were set beforehand. In these checks alone, a cell with any polar distortion counts as having a 1/ε of 0, since none of the measured crystals is ferroelectric.", "1/ε of titanates and KTaO₃ at room temperature, in r²SCAN+rVV10, PBEsol and the LDA: 5 values are off by a mean 46%, 61% and 32%, or with signs −43%, −61% and −12% (mark 20%). That misses. Scored again afterwards, with each polar cell's own permittivity: 5 values are off by a mean 36%, 42% and 32%, or with signs −33%, −41% and −12%.", "1/ε of rutile, titanates and BaZrO₃ under 50 K, in r²SCAN+rVV10, PBEsol and the LDA: 6 values are off by a mean 32%, 49% and 31%, or with signs −27%, −49% and −2.7% (mark 20%). That misses.", "1/ε between undoped oxides or their axes, in r²SCAN+rVV10, PBEsol and the LDA: 20 changes are off by 23%, 24% and 26% of their mean size (mark 50%); the sign is right in 20, 20 and 20 of 20 (mark 80%). That passes. Scored again afterwards, with each polar cell's own permittivity: 20 changes are off by 24%, 26% and 26% of their mean size; the sign is right in 20, 19 and 20 of 20.", "Whether a crystal, alloy or strained film is ferroelectric when cold, in r²SCAN+rVV10, PBEsol and the LDA: it's right in 17, 15 and 17 of 19 (mark 80%). That passes.", "Anatase's soft mode under strain, with no measurement on strained rutile, in r²SCAN+rVV10, PBEsol and the LDA: 3 changes are off by 113%, 121% and 62% of their mean size (mark 50%); the sign is right in 3, 3 and 3 of 3 (mark 100%). That misses.", "SrTiO₃'s permittivity between ±1 MV/cm at room temperature, from a fit that is probably extrapolated, and which of two directions in rutile a field lowers more, in r²SCAN+rVV10, PBEsol and the LDA: 1 value is off by 39%, 54% and 17%, or with signs 39%, 54% and 17% (mark 30%); the sign is right in 1, 1 and 1 of 1 (mark 100%). That misses.", "Undoped oxides' soft modes at room temperature, in r²SCAN+rVV10, PBEsol and the LDA: 11 values are off by a mean 17%, 27% and 15%, or with signs −14%, −27% and −9% (mark 15%). That misses.", "Lattice constants from rutile to RuO₂, IrO₂ and SnO₂, in r²SCAN+rVV10, PBEsol and the LDA: 6 changes are off by 10%, 17% and 16% of their mean size (mark 20%); the sign is right in 6, 6 and 6 of 6 (mark 100%). That passes.", "Undoped oxides' lattice constants at room temperature, in r²SCAN+rVV10, PBEsol and the LDA: 12 values are off by a mean 0.2%, 0.3% and 1.2%, or with signs −0.2%, −0.3% and −1.2% (mark 0.5%). That passes.", "Undoped oxides' optical permittivity, which for the first method is PBEsol's on its structure, in r²SCAN+rVV10, PBEsol and the LDA: 7 values are off by a mean 15%, 16% and 15%, or with signs 15%, 16% and 15% (mark 10%). That misses.", "Undoped oxides' gaps, mostly optical ones, in HSE06, the dielectric-dependent hybrid, r²SCAN+rVV10, PBEsol and the LDA: 18 values are off by a mean 8%, 6%, 29%, 42% and 40%, or with signs −2.6%, 3.0%, −29%, −42% and −40% (mark 10%); 11 changes are off by 38%, 20%, 38%, 48% and 43% of their mean size (mark 50%); the sign is right in 10, 11, 10, 9 and 10 of 11 (mark 80%). That passes.", "Undoped SrTiO₃ is slightly ferroelectric here in r²SCAN+rVV10 and PBEsol, but not in the LDA, so a change that undoes this can raise its permittivity. The real crystal isn't polar even when cold, because of its ions' quantum motion, which is left out here.", "A ferroelectric cell's permittivity is that of one frozen domain. So a dopant or strain that makes it more polar can lower it here, and yet raise it at room temperature, by bringing the Curie point nearer. No such permittivity has a check against measurements.", "A finer k-mesh moved a soft mode's force constant by up to 0.1 eV/Å² in rutile, anatase and SrTiO₃, which is about 3% of a permittivity of 100, and 30% of one of 1,000. Equivalent axes can differ by as much. Four cases were repeated whole on finer meshes, which moved their gaps by under 1%.", "In the first 63 repeats in Quantum ESPRESSO, with other potentials, PBEsol's 1/ε differed by a median 3%. Soft crystals differed more: KTaO₃'s permittivity was about 330 here and 2,500 there, and BaO's 109 and 75.", "The learned potential slightly favours polar forms. Of the first 135 cells that were searched again from another seed, two ended lower, by 1 and 4 meV per formula unit. "], "doubts": ["Some of these results are doubtful; see the notes after them."], "static_permittivity_normal_to_the_film": {"r²SCAN+rVV10": 75.6, "PBEsol": 72.7, "LDA": 96.6}, "static_permittivity_along_a_b_c": {"r²SCAN+rVV10": [89.8, 89.8, 57.6], "PBEsol": [80.3, 80.3, 60.4], "LDA": [121, 121, 70.8]}, "mean_static_permittivity": {"r²SCAN+rVV10": 79.1, "PBEsol": 73.6, "LDA": 105}, "principal_static_permittivities": {"r²SCAN+rVV10": [40.6, 75.6, 121], "PBEsol": [44.1, 72.7, 104], "LDA": [61.6, 96.6, 155]}, "optical_permittivity_along_a_b_c": {"PBEsol on the r²SCAN+rVV10 structure": [5.86, 5.86, 5.51], "PBEsol": [5.81, 5.81, 5.51], "LDA": [6.03, 6.03, 5.69]}, "normal to the film": {"static_permittivity's_numerical_range": {"r²SCAN+rVV10": [73.4, 78.0], "PBEsol": [70.4, 76.4], "LDA": [91.8, 104]}, "permittivity_between_fields_of_±1_MV_per_cm": {"r²SCAN+rVV10": 88.7, "PBEsol": 78.9, "LDA": 220}, "polarisation_gained_in_each_field_uC_per_cm2": {"r²SCAN+rVV10": [7.77, 7.77], "PBEsol": [6.89, 6.89], "LDA": [19.43, 19.43]}, "energy_stored_in_each_field_J_per_cm3": {"r²SCAN+rVV10": [4.27, 4.27], "PBEsol": [3.59, 3.59], "LDA": [3.76, 3.76]}}, "soft_mode_along_a_b_c_per_cm": {"r²SCAN+rVV10": [114, 114, 66], "PBEsol": [95, 95, 62], "LDA": [95, 95, 61]}, "its_share_of_the_ions'_permittivity": {"r²SCAN+rVV10": [0.24, 0.24, 0.27], "PBEsol": [0.16, 0.16, 0.3], "LDA": [0.35, 0.35, 0.25]}, "the_cell's_lowest_and_highest_optical_vibration_per_cm": {"PBEsol": [40, 793]}, "gap_eV": {"r²SCAN+rVV10": 2.63, "PBEsol": 2.32, "LDA": 2.16, "HSE06": 3.76, "dielectric-dependent hybrid": 3.81}, "dielectric-dependent_hybrid's_share_of_exact_exchange": 0.174, "space_group": {"r²SCAN+rVV10": "Cc, with a polar distortion", "PBEsol": "Cc, with a polar distortion", "LDA": "Cc, with a polar distortion"}, "a_b_c_A": {"r²SCAN+rVV10": [3.929, 3.929, 4.019], "PBEsol": [3.921, 3.921, 4.009], "LDA": [3.88, 3.88, 3.976]}, "angles_deg": {"r²SCAN+rVV10": [90.0, 90.0, 92.7], "PBEsol": [90.0, 90.0, 92.6], "LDA": [90.0, 90.0, 92.9]}, "volume_per_formula_unit_A3": {"r²SCAN+rVV10": 61.97, "PBEsol": 61.56, "LDA": 59.78}, "mean_polar_shift_of_Ti_along_a_b_c_A": {"r²SCAN+rVV10": [0.083, -0.083, -0.14], "PBEsol": [0.09, -0.09, -0.14], "LDA": [0.067, -0.067, -0.123]}, "polarisation_of_the_ions'_shifts_by_formal_charges_uC_per_cm2": {"r²SCAN+rVV10": 27.1, "PBEsol": 29.1, "LDA": 24.2}, "mean_angle_at_the_anions_that_join_octahedra_deg": {"r²SCAN+rVV10": 169.9, "PBEsol": 168.2, "LDA": 168.9}, "as_a_film": {"normal_along_a_b_c": [0.71, 0.71, 0.0], "electrode's_a_A": {"r²SCAN+rVV10": [4.019], "PBEsol": [4.009], "LDA": [3.976]}, "strain_of_a_that_sets_the_plane_percent": {"r²SCAN+rVV10": [3.13], "PBEsol": [2.99], "LDA": [3.19]}, "mean_stress_in_the_plane_GPa": {"r²SCAN+rVV10": 8.4, "PBEsol": 7.5, "LDA": 9.1}, "energy_over_the_stress-free_cell_meV_per_formula_unit": {"r²SCAN+rVV10": 105.9, "PBEsol": 89.1, "LDA": 112.7}}, "what_explains_them_in_r²SCAN+rVV10": {"by_element": {"Sr": {"mean_bond_A": 2.769, "shortest_bond_A": 2.622, "coordination": 11.2, "largest_shift_A": 0.16, "mean_PBEsol_born_charge_along_a_b_c_e": [2.54, 2.54, 2.6]}, "Ti": {"mean_bond_A": 1.946, "shortest_bond_A": 1.862, "coordination": 5.4, "largest_shift_A": 0.18, "mean_PBEsol_born_charge_along_a_b_c_e": [6.58, 6.58, 5.86]}, "O": {"largest_shift_A": 0.14, "mean_PBEsol_born_charge_along_a_b_c_e": [-3.04, -3.04, -2.82]}}, "framework's_bonds": {"ideal": 24, "lost": 0, "new": 0}, "valence_edge": {"over_the_mean_potential_at_the_oxygen_cores_eV": 122.21, "elements'_shares": {"O": 0.98}}, "conduction_edge": {"over_the_mean_potential_at_the_oxygen_cores_eV": 124.84, "elements'_shares": {"Ti": 0.91, "O": 0.07}}}, "changes": {"from": "perovskite SrTiO₃, as a (110) film at 0% biaxial strain", "1000 over the static permittivity normal to the film": {"r²SCAN+rVV10": 11.1, "PBEsol": 9.4, "LDA": 9.2, "methods_agree_on_the_sign": "yes", "note": "In r²SCAN+rVV10 this change is only an estimate, since a direction in the cell that it's compared with is too flat to resolve. With a force constant of 0.02 eV/Å² there, 1000 over that cell's permittivity is 2.1, but it could be from 0 to 2.9."}, "1000 over the mean static permittivity": {"r²SCAN+rVV10": 11.0, "PBEsol": 10.3, "LDA": 9.4, "methods_agree_on_the_sign": "yes", "note": "In r²SCAN+rVV10 this change is only an estimate, since a direction in the cell that it's compared with is too flat to resolve. With a force constant of 0.02 eV/Å² there, 1000 over that cell's permittivity is 1.6, but it could be from 0 to 2.5."}, "the permittivity between fields of ±1 MV/cm normal to the film": {"r²SCAN+rVV10": -191.3, "PBEsol": -231.1, "LDA": -17.0, "methods_agree_on_the_sign": "yes"}, "the gap, in eV": {"r²SCAN+rVV10": 0.24, "PBEsol": 0.21, "LDA": 0.19, "HSE06": 0.25, "dielectric-dependent hybrid": 0.38, "methods_agree_on_the_sign": "yes"}}, "r²SCAN+rVV10_structure": {"cell_A": [[3.836, 3.836, 0.0], [4.019, -4.019, 0.0], [0.0, 0.0, -8.039]], "fractional_positions": {"Sr": "0.0017 0.0111 0.5081; 0.9983 0.0111 0.0081; 0.4983 0.5111 0.5081; 0.5017 0.5111 0.0081", "Ti": "0.9998 0.5127 0.7610; 0.0002 0.5127 0.2610; 0.5002 0.0127 0.7610; 0.4998 0.0127 0.2610", "O": "0.9911 0.4940 0.4922; 0.0089 0.4940 0.9922; 0.2650 0.2565 0.7394; 0.5089 0.9940 0.4922; 0.2338 0.2258 0.2492; 0.4911 0.9940 0.9922; 0.2350 0.7565 0.7394; 0.2662 0.7258 0.2492; 0.7662 0.2258 0.7492; 0.7338 0.7258 0.7492; 0.7350 0.2565 0.2394; 0.7650 0.7565 0.2394"}}, "notes_on_the_results": {"doubts": ["In the LDA a field of 1 MV/cm seems to switch the cell to another polarisation or form, which may even lie slightly lower, so the permittivity between the fields includes that jump, and may not be reversible.", "In r²SCAN+rVV10, PBEsol and the LDA the cell is polar, so its permittivity may be a frozen ferroelectric's, and far from that at room temperature.", "In the LDA a vibration is so flat that the space group, and the directions of any tilts or polarisation, aren't settled."]}, "run_times": ["a search with the learned potential PET-MAD, 3 runs (20 atoms): 119 to 157 s each on 16 vCPUs (AMD EPYC).", "PBEsol relaxation in VASP, 8 runs (20 atoms): 125 to 1,410 s each on 16 vCPUs (AMD EPYC).", "PBEsol forces on displaced atoms in VASP, 4 runs (20 atoms): 1,127 to 1,289 s each on 16 vCPUs (AMD EPYC).", "r²SCAN+rVV10 relaxation in VASP, 5 runs (20 atoms): 293 to 2,830 s each on 16 vCPUs (AMD EPYC).", "PBEsol permittivity and Born charges by perturbation theory in VASP, 3 runs (20 atoms): 676 to 1,308 s each on 16 vCPUs (AMD EPYC, Intel Xeon).", "r²SCAN+rVV10 forces on displaced atoms in VASP, 6 runs (20 atoms): 593 to 877 s each on 16 vCPUs (AMD EPYC).", "r²SCAN+rVV10 relaxation under constant forces in VASP, 2 runs (20 atoms): 411 to 1,382 s each on 16 vCPUs (AMD EPYC).", "r²SCAN+rVV10 levels on a fine mesh in VASP (20 atoms): 421 s on 16 vCPUs (AMD EPYC).", "PBEsol relaxation under constant forces in VASP (20 atoms): 261 s on 16 vCPUs (AMD EPYC).", "PBEsol levels on a fine mesh in VASP, 3 runs (20 atoms): 176 to 189 s each on 16 vCPUs (AMD EPYC).", "LDA relaxation in VASP, 4 runs (20 atoms): 251 to 1,277 s each on 16 vCPUs (AMD EPYC).", "LDA forces on displaced atoms in VASP, 3 runs (20 atoms): 135 to 682 s each on 16 vCPUs (AMD EPYC, Intel Xeon).", "LDA permittivity and Born charges by perturbation theory in VASP (20 atoms): 600 s on 16 vCPUs (AMD EPYC).", "LDA relaxation under constant forces in VASP (20 atoms): 623 s on 16 vCPUs (Intel Xeon).", "LDA levels on a fine mesh in VASP (20 atoms): 170 s on 16 vCPUs (AMD EPYC).", "HSE06 single point in VASP, 2 runs (20 atoms): 371 to 419 s each on 32 vCPUs (AMD EPYC).", "dielectric-dependent hybrid single point in VASP (20 atoms): 497 s on 32 vCPUs (AMD EPYC)."]}